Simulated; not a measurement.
{"formula": "Fe3Zn4", "space_group": "I4/mmm", "property": "magnetic ground state among collinear orders", "method": {"name": "r²SCAN", "program": "dft", "known_error": "On metals of V to Ni other than oxides and halides in our tests, it told rightly whether a magnet has a net moment or is an antiferromagnet in 82 of 96, made strong magnets' net moments 14% too large on average, and gave moments to 13 of 22 that have no magnetic order. Its competing phases and elements may have used any of our builds. Put on one zero, their energies agreed within 0.13 meV per atom in nine of ten, but about one magnetic run in fifty ended in another state."}, "notes": ["The moments are spins alone, and a site's is that within a sphere whose radius is about 0.4 of its atom's shortest bond.", "A label such as Fe1 counts that element's sites, in the structure's order.", "Moments that are too large can reverse the polarisation's sign, as they do in iron.", "r²SCAN puts the magnetic metals Cr, Fe and Co too low in energy beside many of their compounds, so one that has been made can seem unstable, most of all where that element is among its competing phases.", "In our tests r²SCAN made most magnetic metals' net moments too large, a few by over half. A weak moment can be several times too large, and even a large one may not be real."], "caution": "Some of these results are doubtful; see the notes after them.", "values": {"magnetic_order": "ferromagnetic", "kind_of_order_is_decided_in_this_method": false, "net_moment_μB_per_formula_unit": 8.05, "magnetisation_T": 1.04, "site_moments_μB": {"Fe1": 2.76, "Fe2": 2.89, "Zn1": -0.04, "Zn2": -0.04}, "spin_polarisation_at_fermi_level_percent": -16, "list_of_orders": [{"order": "parallel spins", "energy_meV_per_magnetic_atom": 0}, {"order": "spins opposed in none of the Fe1–Fe1 pairs at 2.57 Å, none of the Fe2–Fe2 pairs at 2.66 Å and half of the Fe1–Fe2 pairs at 6.15 Å", "energy_meV_per_magnetic_atom": 6.8}, {"order": "spins opposed in none of the Fe1–Fe1 pairs at 2.57 Å, none of the Fe2–Fe2 pairs at 2.66 Å and all of the Fe1–Fe2 pairs at 6.15 Å", "energy_meV_per_magnetic_atom": 12.9}, {"order": "spins opposed in all of the Fe1–Fe1 pairs at 2.57 Å, half of the Fe2–Fe2 pairs at 2.66 Å and half of the Fe1–Fe2 pairs at 6.15 Å", "energy_meV_per_magnetic_atom": 477}]}, "structure": {"cell": {"a": 2.565, "c": 27.443}, "sites": [["Fe", "2a", 0, 0, 0], ["Fe", "4e", 0, 0, 0.2854], ["Zn", "4e", 0, 0, 0.1445], ["Zn", "4e", 0, 0, 0.4303]], "relaxed_in": "r²SCAN", "starting_structure": "a calculated one from the Alexandria database"}, "ground_state": {"method": "r²SCAN", "program": "dft", "energy_above_hull_meV_per_atom": 30}, "notes_on_the_results": {"notes": ["By their coarse meshes of k-points, the list's energies can be several meV off.", "The polarisation is averaged over about 0.1 eV, and is negative since it favours the minority spin.", "The crystal's relaxation moved far from the starting structure.", "The magnetic order is undecided, since the lowest states are too close to rank with confidence. One of them has opposed spins and no net moment, and the values are for another.", "This is the lowest state found from nine collinear starts. The list's distances and energies, per Fe, are from rougher runs with fewer k-points, on the structure relaxed from parallel spins. With the full k-points, and relaxed only where that promised a gain, the best other state lies 3.5 meV per Fe higher. The list leaves out further states, from +109 up."]}}